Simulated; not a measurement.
{"formula": "CdSnSb2", "space_group": "I-42d", "property": "electric field gradients and quadrupole couplings", "method": {"name": "r²SCAN+rVV10", "program": "dft", "known_error": "In our tests on 74 crystals, 83 quadrupole couplings of various elements lay typically 10% from the measured ones, and within 25% four times in five, though small ones can be far off."}, "notes": ["The gradients are for atoms at rest. Vzz is the tensor's principal value of largest size. A coupling is the size of eQVzz/h, for the isotope's tabulated quadrupole moment Q (Stone, IAEA, INDC(NDS)-0833, 2021).", "Spin–orbit coupling is left out, which can move the gradients at and beside Sn and Sb. In our tests it moved some heavy elements' by next to nothing, and Bi's in Bi₂Se₃ by over half."], "caution": "Some of these results are doubtful; see the notes after them.", "structure": {"cell": {"a": 6.531, "c": 12.904}, "sites": [["Cd", "4a", 0, 0, 0], ["Sn", "4b", 0, 0, 0.5], ["Sb", "8d", 0.2481, 0.25, 0.125]], "relaxed_in": "r²SCAN+rVV10", "starting_structure": "a calculated one from the Materials Project"}, "values": {"sites": {"Cd": {"Vzz_1e21_V_per_m2": 0.89, "asymmetry": 0.0}, "Sn": {"Vzz_1e21_V_per_m2": 0.35, "asymmetry": 0.0}, "Sb": {"Vzz_1e21_V_per_m2": -24.7, "asymmetry": 0.68, "Vzz_axis": "at 35° to its shortest bond (to Cd)", "isotope": "121Sb", "quadrupole_coupling_size_MHz": 324, "highest_NQR_line_MHz": 90.3}}}, "ground_state": {"method": "r²SCAN+rVV10", "program": "dft", "energy_above_hull_meV_per_atom": 0, "magnetic_order": "none"}, "notes_on_the_results": {"notes": ["By Löwdin's projections, Sb's p orbital along the axis of Vzz holds 1.56 electrons, and the two across it 1.14 each on average. These counts move charge from anions to cations, so they compare only between sites with like neighbours, and to about 0.03 electron. In our tests such counts followed large changes of a gradient, but not always those of about 10%.", "At Cd and Sn, a coarser mesh of k-points may change the gradient by up to a quarter, or by 0.04 × 10²¹ V/m² where it is small.", "The remaining notes are on the crystal's structure and ground state.", "The ground state's bands, in r²SCAN+rVV10, touch or overlap only slightly, and that functional can close a real gap."]}, "run_times": {"this_property": ["r²SCAN+rVV10 single point with electric field gradients, 2 runs (8 atoms): 11 s (800 k-points) and 20 s (1,600 k-points) on 16 vCPUs (AMD EPYC).", "r²SCAN+rVV10 single point (8 atoms, 392 k-points): 41 s on 4 vCPUs (AMD EPYC).", "Together these used 11 vCPU-minutes."]}}